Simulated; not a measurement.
{"title": "A matched pair for the selective deposition of C-doped Si: SiH₃Me, with no inhibitor, on bare Si and on dried SiO₂", "precursor": "SiH₃Me [methylsilane]", "series": ["Selective deposition: each precursor, with no inhibitor, on two surfaces. The first is bare Si(100), with buckled dimers (p(2×2)), and the second is dried amorphous SiO₂, with strained, exposed Si and 1.4 free OH per nm²", "Selective deposition: SiH₃Me [methylsilane], with no inhibitor, on two surfaces. The first is bare Si(100), with buckled dimers (p(2×2)), and the second is each member in turn"], "method": "Plane-wave PAW DFT, on periodic slabs. Learned potentials quenched any glass and proposed the poses and paths, and r²SCAN+rVV10 refined the lowest, so it gives the structures, bond lengths and charges. The other functionals' energies are single points on those structures, with hybrids only where the slab has a gap. A lower pose or path may exist, and only a few sorts of first reaction were searched.", "known_errors": "Such calculations failed our test of whether they predict a measured selectivity. A kinetic rule, which we fixed beforehand, turned their energies into a call of growth on one surface, on the other, or with no selectivity. It was right for 22 of 50 published cases (44%), where always saying “no selectivity” is right for 25. Of the 25 selective cases it got 6 and had 3 backwards, and it called 9 of the other 25 selective. Where all the functionals agreed it was right for 19 of 38. On 24 further cases it got 11, as does that same guess. This tests the slabs, the energies and that rule together, and says nothing of any one energy's accuracy. The simpler comparisons of rates that are given here weren't tested themselves, and neither they nor the methods' agreement should be read as a forecast of whether or where a film grows. Each surface is one small, ideal patch, which is taken to stay as it is. A rate is that of the most reactive site that was found, however scarce, so a face with few such sites can seem as reactive as one with many. Steps, grain boundaries, dirt, later reactions, the precursor's decomposition in the gas and the growth of nuclei are left out, so a ratio of first steps' rates isn't a film's selectivity. This method's transition states missed our check against measurements: r²SCAN+rVV10 put 18 of 19, mostly of small molecules on silicon and metals, lower against the gas than experiments do, and was off by 0.38 eV on average (76% of their mean size, or 3.7 decades in a rate at 250 °C), and rev-vdW-DF2 by 0.30 eV (59%). A second check judged r²SCAN+rVV10's mean errors by pass marks that we fixed beforehand. Its measurements are mostly of small molecules, and its desorptions mostly of weakly bound ones, near 200 K. The 55 free-energy barriers to desorption from metals were 22% off, mostly too high, which passes, but is no better than guessing one value for all (rev-vdW-DF2 was 30% off, mostly too low, and misses). Without Au and Ag r²SCAN+rVV10's error is 32%, which would miss. The 31 on bare oxides and graphite were 18% off, which passes (rev-vdW-DF2 was 29% off, and misses). The 20 prefactors of desorption were 1.5 decades off, mostly too high, which only just passes, but is no better than guessing one value for all. The 16 free-energy barriers to a first reaction on metals were 26% off, mostly too low, which misses (rev-vdW-DF2 was 26% off, mostly too low, and misses). The 14 free-energy barriers to a layer's decomposition on metals were 51% off, mostly too high, which misses, and is no better than guessing one value for all (rev-vdW-DF2 was 50% off, and misses). The worst was four times too high, in a perfect layer that left its fragments no free site, and 3 more layers gave no value. The 10 chances that a precursor reacts at a collision were 4.2 decades off, too high in 8, which misses, and is no better than guessing one value for all (rev-vdW-DF2 was 4.0 decades off, too high in 8, and misses). About half of those references are our estimates from the dose that saturates a face, whereas the calculation is for its best site. The 12 chances that H₂ or CH₄ reacts at a collision with a metal were 1.6 decades off, too high in 12, which passes (rev-vdW-DF2 was 1.0 decades off, too high in 10, and passes). The 43 full layers' densities were 27% off, which misses. On metals the outcome was right for 42 of 43 molecules that react on heating, and 18 of 27 that leave whole, which misses. Another 5 of its slowest cases hadn't ended. No rate was checked for a precursor of Mo, Ru or Hf, on a native oxide, or for any precursor on a layer. The dried SiO₂ slab isn't in its lowest form. The values here count from the slab as it was prepared, unless they say otherwise. ", "definitions": "Energies are electronic ones, in eV, with no zero-point term. A binding energy, a top and a reaction energy count from the surface and the molecule apart, and are negative where they lie lower. A reaction's top is its highest saddle, or what stands in for one, and its products may lie higher still. Its barrier is that top above the whole molecule's bound state, as it's given. No barrier was searched between that state and the gas or a path's start, so the desorption barrier is taken as the binding's size. A reaction's values are those of the site where its path was followed, and its product may lie lower at another. A table of the fastest reaction's rates takes each method's own fastest at each temperature. A star marks what is bound to the surface, and ·H a molecule or ligand that has taken up a hydrogen.", "rates": {"about": "Rates are by transition-state theory, from each named method's energies on r²SCAN+rVV10's structures, with a value for each temperature. The spread is the range of the methods' logarithms. rev-vdW-DF2 and optB88-vdW are close kin, so their agreement shows little. Gases are ideal, with their translation, rigid rotation, symmetry number and spin. Calculated vibrations are r²SCAN+rVV10's harmonic ones, of the whole molecule and of the surface's light atoms that it engages. A small imaginary one counts as real, and any under 50 cm⁻¹ is raised to that. Estimated vibrations come from a rule of ours, which turns a gas's rigid motions into soft vibrations and is fitted to calculated ones, so their prefactors are only typical ones. On 919 calculated states, most of them outside that fit, it misses the free energy's thermal part by 12% on average (about 13-fold in a rate at 280 °C), and by far more with bulky ligands, so it's shifted to match a like calculated state where there is one. Every site is taken to cover 0.2 nm², to match the calculated one, to ignore its neighbours and to trap each molecule that strikes it while it's empty. Desorption follows from that by detailed balance. “At once” marks a constant over kT/h, about 10¹³ s⁻¹, where this theory fails and no spread is given. A reaction's rate is how fast an unreacted site is converted for good, if that were its only reaction. A product can fall back until its by-product leaves, or until a further step uses it up, which is assumed to take a second. Only the time that a site spends unreacted is counted, so a rate can exceed that step's. The rate includes the wait for a molecule, so it can't exceed the collisions, and methods that all reach that limit may still differ on the barrier. Tunnelling, other conformers and a weakly bound molecule's free gliding are left out, so the spread isn't the whole error. These are single steps on an ideal face, and not rates of growth.", "celsius": [400, 500, 600], "pressures_Pa": {"precursor": 10}}, "surfaces": {"bare Si": {"is": "bare Si(100), with buckled dimers (p(2×2))", "note": "The p(2×2) buckling stands in for the real face's closely related c(4×2).", "slab's_band_edges_from_the_vacuum_eV": {"r²SCAN+rVV10": {"highest_filled": -5.35, "lowest_empty": -4.9}, "HSE06-D3(BJ)": {"highest_filled": -5.51, "lowest_empty": -4.7}}}, "dried SiO₂": {"is": "dried amorphous SiO₂, with strained, exposed Si and 1.4 free OH per nm²", "note": "This is one patch of 1.5 nm² of one glass, whose sites differ from each other and from other patches'. It has strained small rings, and hollows about 5 Å deep. Its two silanols are a vicinal pair, with no hydrogen bond. One top Si is strongly flattened, and may be unusually reactive.", "slab's_band_edges_from_the_vacuum_eV": {"r²SCAN+rVV10": {"highest_filled": -8.0, "lowest_empty": -2.2}, "HSE06-D3(BJ)": {"highest_filled": -8.93, "lowest_empty": -2.02}}}}, "precursor_on_the_clean_surfaces": {"dried SiO₂": {"cell": "1.45 nm², 95 atoms before the gas, 1×1 k-points and 540 eV", "whole_molecule": {"held_by": "no bond or hydrogen bond, going by distances", "shortest_distances_Å": {"its Si to the face's O": 3.29}, "bader_charge_of_the_bound_molecule_e": 0.02, "binding_energy_eV": {"r²SCAN+rVV10": -0.41, "rev-vdW-DF2": -0.38, "optB88-vdW": -0.55, "HSE06-D3(BJ)": -0.52, "ωB97M-V": -0.46, "spread": "0.17 eV (41%)"}, "vibrations": "calculated", "desorption": {"log10_prefactor_per_second_at_500_C": 14.7, "log10_rate_constant_per_second": {"r²SCAN+rVV10": [12.8, 13.1, "at once"], "rev-vdW-DF2": [13.1, "at once", "at once"], "optB88-vdW": [11.8, 12.2, 12.5], "HSE06-D3(BJ)": [12.0, 12.4, 12.6], "ωB97M-V": [12.5, 12.8, 13.0], "spread": [1.3, null, null]}}}, "fastest_reaction_by_r²SCAN+rVV10_at_500_C": {"equation": "SiH₃Me → SiH₂Me* + H*, opening one of the face's Si–O bonds", "doubts": ["Some of these results are doubtful; see the notes after them."], "sort": "scission of its Si–H bond", "lengths_at_its_top_Å": {"Si–H, parting": 1.63, "O–Si, parting": 1.85, "Si–O, forming": 2.12, "H–Si, forming": 1.62}, "bader_charge_of_the_gas's_atoms_at_its_end_e": 0.16, "barrier_eV": {"r²SCAN+rVV10": 0.23, "rev-vdW-DF2": 0.29, "optB88-vdW": 0.34, "HSE06-D3(BJ)": 0.3, "ωB97M-V": 0.34, "spread": "0.11 eV (48%)"}, "top_eV": {"r²SCAN+rVV10": -0.18, "rev-vdW-DF2": -0.09, "optB88-vdW": -0.21, "HSE06-D3(BJ)": -0.23, "ωB97M-V": -0.12, "spread": "0.14 eV (78%)"}, "vibrations": "calculated", "log10_prefactor_per_second_at_500_C": 10.7, "notes_on_the_results": {"doubts": ["By r²SCAN+rVV10 at 500 °C its product mostly falls back, so its rate rests on the assumed further step, and would be higher if that is quicker."]}}, "log10_rate_of_the_fastest_reaction_per_site_per_second": {"r²SCAN+rVV10": [-0.4, -1.9, -3.1], "rev-vdW-DF2": [-1.7, -3.1, -4.1], "optB88-vdW": [-0.4, -1.9, -3.1], "HSE06-D3(BJ)": [0.4, -1.2, -2.5], "ωB97M-V": [-0.3, -1.7, -2.9], "spread": [2.1, 1.9, 1.6]}, "other_reactions": [{"equation": "SiH₃Me → SiCH₅* + H*", "r²SCAN+rVV10": {"top_eV": -0.04}, "notes_on_the_results": {"doubts": ["At 500 °C its product mostly falls back."]}}]}}, "comparison": {"about": "These are calculated steps on ideal slabs, and no forecast of whether or where a film grows, even where the methods agree. A rule that we built on such steps called 22 of 50 published cases of selective deposition rightly (44%), where always saying “no selectivity” gets 25. What follows comes from the same states as the rates above. The precursor's uptake is how often an empty site gains it for at least a second. Where the bound molecule stays that long, every collision is assumed to count, less any that a calculated saddle before that state turns back. Otherwise it's the collisions times the chance of its likeliest reaction that leaves its central atom there. It has a range where a product can fall back or carry that atom off, or where the whole molecule, if it ignored its neighbours, would fill most sites but leaves within a second, as the further step that uses that state up takes a second or no time. Where r²SCAN+rVV10 has a by-product leave within that second, its calculated exit is the further step, and gives no range.", "log10_of_the_precursor's_uptake_on_bare Si_over_that_on_dried SiO₂": {"r²SCAN+rVV10": [3.3, "2.1 to 4.5", "1.0 to 5.7"], "rev-vdW-DF2": ["2.1 to 3.7", "1.6 to 4.6", "0.2 to 6.0"], "optB88-vdW": ["1.3 to 2.5", "1.1 to 3.8", "0.0 to 5.1"], "HSE06-D3(BJ)": [3.2, "2.3 to 4.3", "1.2 to 5.5"], "spread": [2.0, 1.2, 1.2]}, "at_500_C": "By r²SCAN+rVV10, on bare Si the precursor is taken up by reacting (SiH₃Me → SiH₂Me* + H*), at about 10^3 s⁻¹. On bare Si a reaction whose path wasn't found could be faster. On dried SiO₂ the precursor is taken up by reacting (SiH₃Me → SiH₂Me* + H*, opening one of the face's Si–O bonds), at about 10^-2 s⁻¹, or at about 10^1 s⁻¹ if that product, which can fall back, is used up at once. Its calculated uptake is at least tenfold faster on bare Si by all 4 methods."}, "run_times": {"about": "Measured hours of all the calculations that this pair draws on, most of which other records share. A card is a GPU.", "programs": ["dft", "PET-MAD-S 1.6.0", "simple-dftd3 1.7"], "r²SCAN+rVV10": {"core_hours": 126.49}, "rev-vdW-DF2": {"core_hours": 6.13}, "optB88-vdW": {"core_hours": 4.73}, "HSE06-D3(BJ)": {"core_hours": 19.64}, "ωB97M-V": {"core_hours": 28.34}, "searches, and other runs": {"core_hours": 43.8, "card_hours": 0.07}}}